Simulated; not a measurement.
{"series": "Fluorite oxides with 4 V on cation sites and 1 cation vacancy, in a cell of 32 formula units, stress-free", "what_changes": "the host", "about": "These values are gathered from the members' own records, and the series may have further members that aren't given here. A pair of members is compared in the methods that have both. The methods disagree on it if two put it in opposite orders, each by more than any stated margin, and it's otherwise too close to tell if one is within that margin. Signs are counted likewise. A percentage is null where the mean size is within the margin. Agreement between methods doesn't show that they're right.", "quantities": [{"quantity": "the monoclinic (P2₁/c) phase's energy over the polar phase's, in meV per formula unit", "methods_and_checks": ["DFT, from structures that the learned potential PET-MAD proposed. Each semilocal functional has its own relaxations, and any other method is a single point on those of r²SCAN+rVV10. The nearest checks against measurements follow, for r²SCAN+rVV10. The tetragonal phase's energy over the monoclinic's at 0 K, against the heats of that change in hot HfO2 and ZrO2: 28% too high on 2 values (mark 30%); the change is 98% off. This missed our marks. Whether the dopants with which one lab found a high remanent polarisation (Y, La, Sr, Ba, Nd, Sm and Er) favour polar over monoclinic HfO2, at 6.25%, more than those with a low one (Al, Ga, In, Mg, Co and Ni): 42 of 42 pairs go the right way. This met our marks. The order within either group wasn't tested. Which way HfO2's phases move with more Y, Sr, Ba, Mg or Ce, against experiment: 5 of 6 go the right way. This met our marks. The wrong one is Mg's."], "members": [{"member": "Hf0.5Zr0.5O2", "r²SCAN+rVV10": -49.8, "r²SCAN": -59.8, "PBEsol": -65.2, "LDA": -56.0, "HSE06": -76.0}, {"member": "HfO2", "r²SCAN+rVV10": -51.0, "r²SCAN": -63.8, "PBEsol": -63.6, "LDA": -54.9, "HSE06": -75.4}, {"member": "ZrO2", "r²SCAN+rVV10": -38.6, "r²SCAN": -50.7, "PBEsol": -53.4, "LDA": -43.3, "HSE06": -65.7}], "agreement": {"margin": 2.0, "all methods": {"on_each_member's_sign": {"agree": 3, "disagree": 0}, "on_each_pair's_order": {"agree": 2, "disagree": 0, "too_close_to_tell": 1}}, "r²SCAN against r²SCAN+rVV10": {"on_each_member's_sign": {"agree": 3, "disagree": 0}, "on_each_pair's_order": {"agree": 2, "disagree": 0, "too_close_to_tell": 1}, "mean_difference": -11.6, "mean_absolute_difference_as_percent_of_the_mean_size": 25.0, "mean_absolute_difference_in_changes_between_members_as_percent_of_their_mean_size": 22.6}, "PBEsol against r²SCAN+rVV10": {"on_each_member's_sign": {"agree": 3, "disagree": 0}, "on_each_pair's_order": {"agree": 2, "disagree": 0, "too_close_to_tell": 1}, "mean_difference": -14.3, "mean_absolute_difference_as_percent_of_the_mean_size": 30.7, "mean_absolute_difference_in_changes_between_members_as_percent_of_their_mean_size": 22.6}, "LDA against r²SCAN+rVV10": {"on_each_member's_sign": {"agree": 3, "disagree": 0}, "on_each_pair's_order": {"agree": 2, "disagree": 0, "too_close_to_tell": 1}, "mean_difference": -4.93, "mean_absolute_difference_as_percent_of_the_mean_size": 10.6, "mean_absolute_difference_in_changes_between_members_as_percent_of_their_mean_size": 18.5}, "HSE06 against r²SCAN+rVV10": {"on_each_member's_sign": {"agree": 3, "disagree": 0}, "on_each_pair's_order": {"agree": 2, "disagree": 0, "too_close_to_tell": 1}, "mean_difference": -25.9, "mean_absolute_difference_as_percent_of_the_mean_size": 55.7, "mean_absolute_difference_in_changes_between_members_as_percent_of_their_mean_size": 21.8}}}, {"quantity": "the tetragonal (P4₂/nmc) phase's energy over the polar phase's, in meV per formula unit", "methods_and_checks": ["DFT, from structures that the learned potential PET-MAD proposed. Each semilocal functional has its own relaxations, and any other method is a single point on those of r²SCAN+rVV10. The nearest checks against measurements follow, for r²SCAN+rVV10. The tetragonal phase's energy over the monoclinic's at 0 K, against the heats of that change in hot HfO2 and ZrO2: 28% too high on 2 values (mark 30%); the change is 98% off. This missed our marks. Whether the dopants with which one lab found a high remanent polarisation (Y, La, Sr, Ba, Nd, Sm and Er) favour polar over monoclinic HfO2, at 6.25%, more than those with a low one (Al, Ga, In, Mg, Co and Ni): 42 of 42 pairs go the right way. This met our marks. The order within either group wasn't tested. Which way HfO2's phases move with more Y, Sr, Ba, Mg or Ce, against experiment: 5 of 6 go the right way. This met our marks. The wrong one is Mg's."], "members": [{"member": "Hf0.5Zr0.5O2", "note": "Its own record lists a doubt. The cell that is listed as tetragonal is so only on average. It has distorted with the cell's own period, and only 44% of the Hf and Zr that could have eight bonds keep them. An undistorted tetragonal phase would lie higher.", "r²SCAN+rVV10": -25.9, "r²SCAN": -23.3, "PBEsol": -24.9, "LDA": -27.9, "HSE06": -32.0}, {"member": "HfO2", "note": "Its own record lists a doubt. The cell that is listed as tetragonal is so only on average. It has distorted with the cell's own period, and only 37% of the Hf and Zr that could have eight bonds keep them. An undistorted tetragonal phase would lie higher.", "r²SCAN+rVV10": -15.2, "r²SCAN": -15.3, "PBEsol": -13.6, "LDA": -14.5, "HSE06": -23.7}, {"member": "ZrO2", "note": "Its own record lists a doubt. The cell that is listed as tetragonal is so only on average. It has distorted with the cell's own period, and only 44% of the Hf and Zr that could have eight bonds keep them. An undistorted tetragonal phase would lie higher.", "r²SCAN+rVV10": -29.5, "r²SCAN": -28.3, "PBEsol": -25.3, "LDA": -30.2, "HSE06": -31.4}], "agreement": {"margin": 2.0, "all methods": {"on_each_member's_sign": {"agree": 3, "disagree": 0}, "on_each_pair's_order": {"agree": 2, "disagree": 0, "too_close_to_tell": 1}}, "r²SCAN against r²SCAN+rVV10": {"on_each_member's_sign": {"agree": 3, "disagree": 0}, "on_each_pair's_order": {"agree": 3, "disagree": 0}, "mean_difference": 1.23, "mean_absolute_difference_as_percent_of_the_mean_size": 5.5, "mean_absolute_difference_in_changes_between_members_as_percent_of_their_mean_size": 18.9}, "PBEsol against r²SCAN+rVV10": {"on_each_member's_sign": {"agree": 3, "disagree": 0}, "on_each_pair's_order": {"agree": 2, "disagree": 0, "too_close_to_tell": 1}, "mean_difference": 2.27, "mean_absolute_difference_as_percent_of_the_mean_size": 9.6, "mean_absolute_difference_in_changes_between_members_as_percent_of_their_mean_size": 22.4}, "LDA against r²SCAN+rVV10": {"on_each_member's_sign": {"agree": 3, "disagree": 0}, "on_each_pair's_order": {"agree": 3, "disagree": 0}, "mean_difference": -0.667, "mean_absolute_difference_as_percent_of_the_mean_size": 4.8, "mean_absolute_difference_in_changes_between_members_as_percent_of_their_mean_size": 18.9}, "HSE06 against r²SCAN+rVV10": {"on_each_member's_sign": {"agree": 3, "disagree": 0}, "on_each_pair's_order": {"agree": 2, "disagree": 0, "too_close_to_tell": 1}, "mean_difference": -5.5, "mean_absolute_difference_as_percent_of_the_mean_size": 23.4, "mean_absolute_difference_in_changes_between_members_as_percent_of_their_mean_size": 46.2}}}, {"quantity": "the polar phase's gap, in eV", "methods_and_checks": ["DFT, from structures that the learned potential PET-MAD proposed. Each semilocal functional has its own relaxations, and any other method is a single point on those of r²SCAN+rVV10. The gap counts a defect's level. The nearest checks against measurements follow. The HSE06 gap, against a film of Hf0.5Zr0.5O2: 6% too high on 1 value (mark 10%). This met our marks."], "members": [{"member": "Hf0.5Zr0.5O2", "r²SCAN+rVV10": 2.09, "r²SCAN": 2.21, "PBEsol": 1.81, "LDA": 1.58, "HSE06": 3.23}, {"member": "HfO2", "r²SCAN+rVV10": 2.27, "r²SCAN": 2.33, "PBEsol": 2.01, "LDA": 1.96, "HSE06": 3.44}, {"member": "ZrO2", "r²SCAN+rVV10": 2.41, "r²SCAN": 2.45, "PBEsol": 2.13, "LDA": 2.07, "HSE06": 3.57}], "agreement": {"margin": 0.03, "all methods": {"on_each_member's_sign": {"agree": 3, "disagree": 0}, "on_each_pair's_order": {"agree": 3, "disagree": 0}}, "r²SCAN against r²SCAN+rVV10": {"on_each_member's_sign": {"agree": 3, "disagree": 0}, "on_each_pair's_order": {"agree": 3, "disagree": 0}, "mean_difference": 0.0733, "mean_absolute_difference_as_percent_of_the_mean_size": 3.2, "mean_absolute_difference_in_changes_between_members_as_percent_of_their_mean_size": 25.0}, "PBEsol against r²SCAN+rVV10": {"on_each_member's_sign": {"agree": 3, "disagree": 0}, "on_each_pair's_order": {"agree": 3, "disagree": 0}, "mean_difference": -0.273, "mean_absolute_difference_as_percent_of_the_mean_size": 12.1, "mean_absolute_difference_in_changes_between_members_as_percent_of_their_mean_size": 6.2}, "LDA against r²SCAN+rVV10": {"on_each_member's_sign": {"agree": 3, "disagree": 0}, "on_each_pair's_order": {"agree": 3, "disagree": 0}, "mean_difference": -0.387, "mean_absolute_difference_as_percent_of_the_mean_size": 17.1, "mean_absolute_difference_in_changes_between_members_as_percent_of_their_mean_size": 62.5}, "HSE06 against r²SCAN+rVV10": {"on_each_member's_sign": {"agree": 3, "disagree": 0}, "on_each_pair's_order": {"agree": 3, "disagree": 0}, "mean_difference": 1.16, "mean_absolute_difference_as_percent_of_the_mean_size": 51.3, "mean_absolute_difference_in_changes_between_members_as_percent_of_their_mean_size": 9.4}}}, {"quantity": "the barrier to uniform reversal by the tetragonal structure, in meV per formula unit", "methods_and_checks": ["DFT, from structures that the learned potential PET-MAD proposed. Each semilocal functional has its own relaxations, and any other method is a single point on those of r²SCAN+rVV10. A barrier is its top over the starting state, so it leaves out the larger climb from any lower structure on the way. Barriers have no measured values. The nearest checks against measurements follow, for r²SCAN+rVV10. The steepest slope of a uniform reversal's energy against its polarisation, on the route where it's least, against the coercive fields along c of (111) HfO2 films with Ce, Y or Zr: 7.7 times as large on 5 values (mark 50%). This missed our marks. Films switch by nuclei and moving walls."], "members": [{"member": "Hf0.5Zr0.5O2", "note": "No value, as the reversed state relaxed to a structure nearer to the tetragonal phase."}, {"member": "HfO2", "note": "Its own record lists a doubt. In r²SCAN, the reversed state of the route by the tetragonal structure relaxed to a structure nearer to the Pbcn phase.", "r²SCAN+rVV10": 92.6, "PBEsol": 91.1, "LDA": 98.7, "HSE06": 85.9}, {"member": "ZrO2", "r²SCAN+rVV10": 70.3, "r²SCAN": 71.3, "PBEsol": 73.0, "LDA": 76.5, "HSE06": 78.2}], "agreement": {"margin": 2.0, "all methods": {"on_each_member's_sign": {"agree": 2, "disagree": 0}, "on_each_pair's_order": {"agree": 1, "disagree": 0}}, "PBEsol against r²SCAN+rVV10": {"on_each_member's_sign": {"agree": 2, "disagree": 0}, "on_each_pair's_order": {"agree": 1, "disagree": 0}, "mean_difference": 0.6, "mean_absolute_difference_as_percent_of_the_mean_size": 2.6, "mean_absolute_difference_in_changes_between_members_as_percent_of_their_mean_size": 18.8}, "LDA against r²SCAN+rVV10": {"on_each_member's_sign": {"agree": 2, "disagree": 0}, "on_each_pair's_order": {"agree": 1, "disagree": 0}, "mean_difference": 6.15, "mean_absolute_difference_as_percent_of_the_mean_size": 7.6, "mean_absolute_difference_in_changes_between_members_as_percent_of_their_mean_size": 0.4}, "HSE06 against r²SCAN+rVV10": {"on_each_member's_sign": {"agree": 2, "disagree": 0}, "on_each_pair's_order": {"agree": 1, "disagree": 0}, "mean_difference": 0.6, "mean_absolute_difference_as_percent_of_the_mean_size": 9.0, "mean_absolute_difference_in_changes_between_members_as_percent_of_their_mean_size": 65.5}}}, {"quantity": "the barrier to uniform reversal across the cation planes, in meV per formula unit", "methods_and_checks": ["DFT, from structures that the learned potential PET-MAD proposed. Each semilocal functional has its own relaxations, and any other method is a single point on those of r²SCAN+rVV10. A barrier is its top over the starting state, so it leaves out the larger climb from any lower structure on the way. Barriers have no measured values. The nearest checks against measurements follow, for r²SCAN+rVV10. The steepest slope of a uniform reversal's energy against its polarisation, on the route where it's least, against the coercive fields along c of (111) HfO2 films with Ce, Y or Zr: 7.7 times as large on 5 values (mark 50%). This missed our marks. Films switch by nuclei and moving walls."], "members": [{"member": "Hf0.5Zr0.5O2", "note": "Its own record lists a doubt. In r²SCAN, the reversed state of the route across the cation planes relaxed to a structure nearer to the tetragonal phase.", "r²SCAN+rVV10": 131.4, "PBEsol": 127.1, "LDA": 115.8, "HSE06": 167.4}, {"member": "HfO2", "r²SCAN+rVV10": 152.3, "r²SCAN": 171.9, "PBEsol": 148.9, "LDA": 133.2, "HSE06": 193.1}, {"member": "ZrO2", "r²SCAN+rVV10": 132.5, "r²SCAN": 152.3, "PBEsol": 130.0, "LDA": 112.4, "HSE06": 175.8}], "agreement": {"margin": 2.0, "all methods": {"on_each_member's_sign": {"agree": 3, "disagree": 0}, "on_each_pair's_order": {"agree": 2, "disagree": 1}}, "PBEsol against r²SCAN+rVV10": {"on_each_member's_sign": {"agree": 3, "disagree": 0}, "on_each_pair's_order": {"agree": 2, "disagree": 0, "too_close_to_tell": 1}, "mean_difference": -3.4, "mean_absolute_difference_as_percent_of_the_mean_size": 2.5, "mean_absolute_difference_in_changes_between_members_as_percent_of_their_mean_size": 8.6}, "LDA against r²SCAN+rVV10": {"on_each_member's_sign": {"agree": 3, "disagree": 0}, "on_each_pair's_order": {"agree": 2, "disagree": 0, "too_close_to_tell": 1}, "mean_difference": -18.3, "mean_absolute_difference_as_percent_of_the_mean_size": 13.2, "mean_absolute_difference_in_changes_between_members_as_percent_of_their_mean_size": 21.5}, "HSE06 against r²SCAN+rVV10": {"on_each_member's_sign": {"agree": 3, "disagree": 0}, "on_each_pair's_order": {"agree": 2, "disagree": 0, "too_close_to_tell": 1}, "mean_difference": 40.0, "mean_absolute_difference_as_percent_of_the_mean_size": 28.9, "mean_absolute_difference_in_changes_between_members_as_percent_of_their_mean_size": 34.9}, "r²SCAN against r²SCAN+rVV10": {"on_each_member's_sign": {"agree": 2, "disagree": 0}, "on_each_pair's_order": {"agree": 1, "disagree": 0}, "mean_difference": 19.7, "mean_absolute_difference_as_percent_of_the_mean_size": 13.8, "mean_absolute_difference_in_changes_between_members_as_percent_of_their_mean_size": 1.0}}}, {"quantity": "the barrier on the lowest free path found, in meV per formula unit", "methods_and_checks": ["DFT, from structures that the learned potential PET-MAD proposed. Each semilocal functional has its own relaxations, and any other method is a single point on those of r²SCAN+rVV10. A barrier is its top over the starting state, so it leaves out the larger climb from any lower structure on the way. On a free path the rows of atoms needn't reverse in step, so its barrier depends on the cell's size. The main method is r²SCAN+rVV10. The other methods have only the saddle that is highest in the main one. Barriers have no measured values. The nearest checks against measurements follow, for r²SCAN+rVV10. The steepest slope of a uniform reversal's energy against its polarisation, on the route where it's least, against the coercive fields along c of (111) HfO2 films with Ce, Y or Zr: 7.7 times as large on 5 values (mark 50%). This missed our marks. Films switch by nuclei and moving walls."], "members": [{"member": "Hf0.5Zr0.5O2", "note": "Not every route had a reversed state to search towards.", "r²SCAN+rVV10": 33.7, "r²SCAN": 36.4, "PBEsol": 31.8, "LDA": 30.9, "HSE06": 35.2}, {"member": "HfO2", "note": "Its own record lists a doubt. In LDA no saddle was found near the free path's top, so it has no value there. The structure found as the free path's top lies no higher than an end of its path in HSE06 (19.8 meV per formula unit), so it's no top there, and isn't given as a barrier.", "r²SCAN+rVV10": 36.9, "r²SCAN": 27.8, "PBEsol": 38.0}, {"member": "ZrO2", "r²SCAN+rVV10": 27.4, "r²SCAN": 27.1, "PBEsol": 29.6, "LDA": 26.9, "HSE06": 29.7}], "agreement": {"margin": 2.0, "all methods": {"on_each_member's_sign": {"agree": 3, "disagree": 0}, "on_each_pair's_order": {"agree": 1, "disagree": 1, "too_close_to_tell": 1}}, "r²SCAN against r²SCAN+rVV10": {"on_each_member's_sign": {"agree": 3, "disagree": 0}, "on_each_pair's_order": {"agree": 1, "disagree": 1, "too_close_to_tell": 1}, "mean_difference": -2.23, "mean_absolute_difference_as_percent_of_the_mean_size": 12.3, "mean_absolute_difference_in_changes_between_members_as_percent_of_their_mean_size": 124.2}, "PBEsol against r²SCAN+rVV10": {"on_each_member's_sign": {"agree": 3, "disagree": 0}, "on_each_pair's_order": {"agree": 3, "disagree": 0}, "mean_difference": 0.467, "mean_absolute_difference_as_percent_of_the_mean_size": 5.3, "mean_absolute_difference_in_changes_between_members_as_percent_of_their_mean_size": 43.2}, "LDA against r²SCAN+rVV10": {"on_each_member's_sign": {"agree": 2, "disagree": 0}, "on_each_pair's_order": {"agree": 1, "disagree": 0}, "mean_difference": -1.65, "mean_absolute_difference_as_percent_of_the_mean_size": 5.4, "mean_absolute_difference_in_changes_between_members_as_percent_of_their_mean_size": 36.5}, "HSE06 against r²SCAN+rVV10": {"on_each_member's_sign": {"agree": 2, "disagree": 0}, "on_each_pair's_order": {"agree": 1, "disagree": 0}, "mean_difference": 1.9, "mean_absolute_difference_as_percent_of_the_mean_size": 6.2, "mean_absolute_difference_in_changes_between_members_as_percent_of_their_mean_size": 12.7}}}, {"quantity": "the polarisation that reverses by the tetragonal structure, in μC/cm²", "methods_and_checks": ["DFT, from structures that the learned potential PET-MAD proposed. Each semilocal functional has its own relaxations, and any other method is a single point on those of r²SCAN+rVV10. The nearest checks against measurements follow, for r²SCAN+rVV10. The polarisation by the tetragonal route, against spontaneous ones inferred from Y-doped HfO2 films: 12% off on 3 values (mark 20%). This met our marks. That polarisation, against √3 times the remanent one of (111) HfO2 films with Ce, Y or Zr: 2.1 times as large on 5 values (mark 20%); the changes are 46% off; 2 of 2 go the right way. This missed our marks. A remanent value counts only the part of a film that is polar and switches."], "members": [{"member": "Hf0.5Zr0.5O2", "note": "No value, as the reversed state relaxed to a structure nearer to the tetragonal phase."}, {"member": "HfO2", "note": "Its own record lists a doubt. In r²SCAN, the reversed state of the route by the tetragonal structure relaxed to a structure nearer to the Pbcn phase.", "r²SCAN+rVV10": 40.0, "PBEsol": 40.9, "LDA": 48.5}, {"member": "ZrO2", "r²SCAN+rVV10": 38.3, "r²SCAN": 34.7, "PBEsol": 40.0, "LDA": 44.4}], "agreement": {"margin": 0.3, "all methods": {"on_each_member's_sign": {"agree": 2, "disagree": 0}, "on_each_pair's_order": {"agree": 1, "disagree": 0}}, "PBEsol against r²SCAN+rVV10": {"on_each_member's_sign": {"agree": 2, "disagree": 0}, "on_each_pair's_order": {"agree": 1, "disagree": 0}, "mean_difference": 1.3, "mean_absolute_difference_as_percent_of_the_mean_size": 3.3, "mean_absolute_difference_in_changes_between_members_as_percent_of_their_mean_size": 47.1}, "LDA against r²SCAN+rVV10": {"on_each_member's_sign": {"agree": 2, "disagree": 0}, "on_each_pair's_order": {"agree": 1, "disagree": 0}, "mean_difference": 7.3, "mean_absolute_difference_as_percent_of_the_mean_size": 18.6, "mean_absolute_difference_in_changes_between_members_as_percent_of_their_mean_size": 141.2}}}, {"quantity": "the polarisation that reverses across the cation planes, in μC/cm²", "methods_and_checks": ["DFT, from structures that the learned potential PET-MAD proposed. Each semilocal functional has its own relaxations, and any other method is a single point on those of r²SCAN+rVV10. The nearest checks against measurements follow, for r²SCAN+rVV10. The polarisation by the tetragonal route, against spontaneous ones inferred from Y-doped HfO2 films: 12% off on 3 values (mark 20%). This met our marks. That polarisation, against √3 times the remanent one of (111) HfO2 films with Ce, Y or Zr: 2.1 times as large on 5 values (mark 20%); the changes are 46% off; 2 of 2 go the right way. This missed our marks. A remanent value counts only the part of a film that is polar and switches."], "members": [{"member": "Hf0.5Zr0.5O2", "note": "Its own record lists a doubt. In r²SCAN, the reversed state of the route across the cation planes relaxed to a structure nearer to the tetragonal phase.", "r²SCAN+rVV10": 85.2, "PBEsol": 83.9, "LDA": 80.4}, {"member": "HfO2", "r²SCAN+rVV10": 80.6, "r²SCAN": 82.6, "PBEsol": 80.4, "LDA": 79.8}, {"member": "ZrO2", "r²SCAN+rVV10": 79.9, "r²SCAN": 81.6, "PBEsol": 79.6, "LDA": 77.5}], "agreement": {"margin": 0.3, "all methods": {"on_each_member's_sign": {"agree": 3, "disagree": 0}, "on_each_pair's_order": {"agree": 3, "disagree": 0}}, "PBEsol against r²SCAN+rVV10": {"on_each_member's_sign": {"agree": 3, "disagree": 0}, "on_each_pair's_order": {"agree": 3, "disagree": 0}, "mean_difference": -0.6, "mean_absolute_difference_as_percent_of_the_mean_size": 0.7, "mean_absolute_difference_in_changes_between_members_as_percent_of_their_mean_size": 20.8}, "LDA against r²SCAN+rVV10": {"on_each_member's_sign": {"agree": 3, "disagree": 0}, "on_each_pair's_order": {"agree": 3, "disagree": 0}, "mean_difference": -2.67, "mean_absolute_difference_as_percent_of_the_mean_size": 3.3, "mean_absolute_difference_in_changes_between_members_as_percent_of_their_mean_size": 75.5}, "r²SCAN against r²SCAN+rVV10": {"on_each_member's_sign": {"agree": 2, "disagree": 0}, "on_each_pair's_order": {"agree": 1, "disagree": 0}, "mean_difference": 1.85, "mean_absolute_difference_as_percent_of_the_mean_size": 2.3, "mean_absolute_difference_in_changes_between_members_as_percent_of_their_mean_size": 42.9}}}]}